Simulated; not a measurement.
{"formula": "Bi3Mn2Sb3O14", "space_group": "R-3m", "property": "relaxed structure and formation energy", "method": {"name": "r²SCAN+U (U = 1.7 eV on Mn)", "program": "dft", "known_error": "On oxides and halides with a U in our tests, it missed measured formation enthalpies by 0.03 eV per atom and volumes by 1% on average. Its competing phases and elements may have used any of our builds. Put on one zero, their energies agreed within 0.13 meV per atom in nine of ten, but about one magnetic run in fifty ended in another state."}, "notes": ["A learned potential took the relaxation's first steps, and DFT finished it. No distortion of lower symmetry was looked for, except any that an order of spins or orbitals brings, so the crystal may be unstable against one.", "The values with spin–orbit coupling rest on a further run, with no atom moved and the spins started along c. All the others leave it out. In our tests on four compounds of Pb, formation energies lay 0.12 eV per atom below measured enthalpies on average without the coupling, and 0.03 below with it.", "The hull is built from a list of measured and predicted phases of these elements, in the same method. Most of those were relaxed by a learned potential and then loosely by DFT, which in a few left the potential's cell as it was.", "The energies of the metals with a U, and of O₂, F₂ and Cl₂, each have a shift that is fitted to measured formation enthalpies.", "A label such as Mn1 counts that element's sites, in the structure's order.", "Our list of phases has no other structure of this formula, so none was compared.", "The relaxed crystal is itself among the listed phases, one from the Materials Project.", "In our tests on oxides of divalent Mn or Ni, the gap in r²SCAN with a U was mostly too narrow, by up to 1.8 eV.", "With spin–orbit coupling a gap in r²SCAN+U is usually too narrow, so it needn't be nearer the real one than the gap without.", "r²SCAN+U can choose the wrong magnetic order, or give one to a crystal that really has none."], "values": {"formation_energy_eV_per_atom": -1.696, "energy_above_hull_meV_per_atom": 0, "band_gap_eV": 1.85, "gap_is_direct": false, "least_direct_gap_eV": 2.04, "density_g_per_cm3": 7.68, "volume_Å3_per_atom": 13.04, "magnetic_order": "ferrimagnetic", "kind_of_order_is_decided_in_this_method": true, "net_moment_μB_per_formula_unit": 0.0, "formation_energy_with_spin_orbit_eV_per_atom": -1.618, "band_gap_with_spin_orbit_eV": 1.47, "dimensions_of_bonding": 3, "is_polar": false, "nearest_neighbours_Å": {"Sb–O": 1.95, "Mn–O": 2.02, "Bi–O": 2.36}, "neighbours": {"Bi": "8 O (2 at 2.36, 4 at 2.51 and 2 at 2.69 Å)", "Mn1": "8 O (2 at 2.02 and 6 at 2.61 Å, the nearest two 180° apart)", "Mn2": "6 O at 2.17 Å [MnO₆ octahedron, angles 81 to 99°]", "Sb": "6 O (2 at 1.95 and 4 at 2.00 Å) [SbO₆ octahedron, angles 84 to 96°]", "O1": "1 Mn at 2.02 Å and 3 Bi at 2.36 Å", "O2": "2 Sb at 2.00 Å (138° apart), 1 Mn at 2.61 Å and 1 Bi at 2.69 Å", "O3": "1 Sb at 1.95 Å, 1 Mn at 2.17 Å (Sb–O–Mn 125°) and 2 Bi at 2.51 Å"}, "shortest_distances_of_other_pairs_Å": {"Bi–Mn": 3.67, "Bi–Sb": 3.67, "Mn–Sb": 3.67, "Bi–Bi": 3.73, "Sb–Sb": 3.73}, "lowest_mixture_of_other_formulas": [{"formula": "BiSbO4", "space_group": "C2/c", "share_of_atoms": 0.75, "formation_energy_eV_per_atom": -1.614, "structure_is_from": "the Materials Project"}, {"formula": "Mn3O4", "space_group": "I4_1/amd", "share_of_atoms": 0.199, "formation_energy_eV_per_atom": -2.061}, {"formula": "MnSb2O4", "space_group": "P4_2/mbc", "share_of_atoms": 0.04, "formation_energy_eV_per_atom": -1.671, "structure_is_from": "the Materials Project"}, {"formula": "Bi", "share_of_atoms": 0.011}], "energy_above_that_mixture_meV_per_atom": -9}, "structure": {"cell": {"a": 7.469, "c": 17.813}, "sites": [["Bi", "9d", 0.5, 0, 0.5], ["Mn", "3a", 0, 0, 0], ["Mn", "3b", 0, 0, 0.5], ["Sb", "9e", 0.5, 0, 0], ["O", "6c", 0, 0, 0.1132], ["O", "18h", 0.1329, 0.8671, 0.6841], ["O", "18h", 0.148, 0.852, 0.4422]], "relaxed_in": "r²SCAN+U (U = 1.7 eV on Mn)", "before_relaxation": {"source": "a calculated one from the Materials Project", "space_group": "R-3m", "cell": {"a": 7.556, "c": 17.983}, "sites": [["Bi", "9d", 0.5, 0, 0.5], ["Mn", "3a", 0, 0, 0], ["Mn", "3b", 0, 0, 0.5], ["Sb", "9e", 0.5, 0, 0], ["O", "6c", 0, 0, 0.1141], ["O", "18h", 0.1337, 0.8663, 0.6852], ["O", "18h", 0.1476, 0.8524, 0.4425]]}}, "notes_on_the_results": {"notes": ["Through its 8 O, Bi shares edges with 4 Bi, 4 Mn and 4 Sb. Through its 8 O, Mn1 shares edges with 6 Bi and 6 Sb. Through its 6 O, Mn2 shares edges with 6 Bi, and corners with 6 Sb. Through its 6 O, Sb shares edges with 4 Bi and 2 Mn, and corners with 2 Mn and 4 Sb (Sb–O–Sb 138°).", "The formation energy is relative to rhombohedral Bi, Mn's fitted energy, rhombohedral Sb and O₂'s fitted energy.", "Occupations of the d shells' natural orbitals, out of 1 for each spin, with U = 1.7 eV on Mn: Mn1, majority 1.00 × 4, 0.96 and minority 0.11, 0.04 × 2, 0.03 × 2; Mn2, majority 1.00 × 2, 0.99, 0.98 × 2 and minority 0.09 × 2, 0.03 × 2, 0.02.", "The band gap is indirect, from Γ to the zone-boundary point k = (0, 0, 1.5). Both edges of the gap belong to the spin of the negative moments. The least direct gap within one spin lies at the zone-boundary point k = (0, 0, 1.5). Here k is in the reciprocal axes of the conventional cell."]}, "run_times": {"relaxation_and_ground_state": ["The learned potential PET-OMat, first guess at the structure, which DFT may not use (22 atoms): 7 s on 4 vCPUs (AMD EPYC).", "r²SCAN+U single point, 5 runs (spin-polarised): from 13 s (22 atoms, 3×3×3 k-mesh, light settings) to 25 s (44 atoms, 16 k-points, light settings) on 4 vCPUs (AMD EPYC), summing to 82 s.", "r²SCAN+U single point, 8 runs (spin-polarised): from 11 s (44 atoms, 16 k-points, light settings) to 53 s (44 atoms, 108 k-points) on 16 vCPUs (AMD EPYC), summing to 2.5 min.", "r²SCAN+U relaxation (22 atoms, 3×3×3 k-mesh, spin-polarised, 5 steps): 9 s on 16 vCPUs (AMD EPYC).", "r²SCAN+U single point with band energies, 2 runs (22 atoms, 6×6×6 k-mesh, spin-polarised): 16 s (bands at 6 k-points) and 22 s (bands at 32 k-points) on 16 vCPUs (AMD EPYC).", "r²SCAN+U single point with band energies (22 atoms, 3×3×3 k-mesh, bands at 12 k-points, spin-polarised): 23 s on 4 vCPUs (AMD EPYC).", "r²SCAN+U+SOC single point with band energies, 2 runs (22 atoms, 3×3×3 k-mesh): 17 s (with a search for the band edges over many further k-points) and 27 s (bands at 12 k-points) on 16 vCPUs (AMD EPYC).", "Together these used 71 vCPU-minutes."]}}